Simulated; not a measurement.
{"formula": "CuTa2(P2O7)3", "space_group": "P2_1/c", "property": "vacancy", "of": {"defect": "O vacancy", "site": ["O", "4e", 0.153, 0.4906, 0.3995], "charge": 0}, "method": {"name": "r²SCAN supercell, relaxed in a fixed cell", "program": "dft", "known_error": "In 25 pure metals the vacancy's energy was 0.3 eV from the measured one on average and up to 1.1 eV off, and O's in twelve oxides 0.8 eV and up to 1.9; no alloy or metallic compound was checked, and of magnetic compounds only two oxides, whose O vacancies were 0.3 and 0.9 eV too high."}, "notes": ["It is in a ferromagnetic supercell of 120 atoms that repeats every 10.2 Å.", "In the compound the chemical potential of O is at most its element's, and wherever it is lower, the vacancy costs less by as much.", "Only the neutral defect was calculated, though in a crystal with a gap a charged one may cost less.", "An element's sites are numbered in the order in which the structure lists them.", "The values leave out spin–orbit coupling.", "The remaining notes are on the crystal's structure and ground state.", "r²SCAN can choose the wrong magnetic order, or give one to a crystal that really has none."], "caution": "The crystal's structure or ground state is in some doubt; see the notes after the results.", "structure": {"cell": {"a": 6.536, "b": 7.824, "c": 16.72, "beta": 112.89}, "sites": [["Cu", "2a", 0, 0, 0], ["Ta", "4e", 0.2932, 0.0259, 0.3336], ["P", "4e", 0.1881, 0.6026, 0.3359], ["P", "4e", 0.205, 0.1195, 0.5188], ["P", "4e", 0.4362, 0.6032, 0.6648], ["O", "2c", 0, 0, 0.5], ["O", "4e", -0.0106, 0.0835, 0.2582], ["O", "4e", 0.153, 0.4906, 0.3995], ["O", "4e", 0.1637, 0.2102, 0.0475], ["O", "4e", 0.2056, 0.7042, 0.8562], ["O", "4e", 0.2464, 0.1149, 0.4343], ["O", "4e", 0.2641, 0.6298, 0.5767], ["O", "4e", 0.3442, 0.5756, 0.7355], ["O", "4e", 0.3974, 0.0271, 0.5896], ["O", "4e", 0.4171, 0.564, 0.3254], ["O", "4e", 0.397, 0.247, 0.3076]], "relaxed_in": "r²SCAN", "starting_structure": "a guess, made by putting other elements into another crystal's structure, and relaxing or resizing it with learned potentials"}, "values": {"formation_energy_with_its_atom_put_in_its_element_eV": 3.59, "the_same_with_no_atom_moved_eV": 3.98, "element_as": "O₂ molecules", "change_of_net_moment_muB": 0.0}, "ground_state": {"method": "r²SCAN", "program": "dft", "energy_above_hull_meV_per_atom": 0, "magnetic_order": "ferromagnetic", "kind_of_order_is_decided_in_this_method": false}, "notes_on_the_results": {"notes": ["Of the sites that DFT relaxed, the cheapest is O3.", "Relaxing moves the nearest atom, P, by 0.23 Å inwards.", "The crystal's gap in r²SCAN is 1.26 eV, and the vacancy leaves no level deep in it, and no free electrons or holes. Its empty levels lie down to about 0.2 eV under the conduction band, and its filled levels lie in the valence band or near it, so any electrons that it frees lie that low, which doesn't rule out a deep donor.", "A learned potential (PET-OMat) gave DFT its first guesses, and found no other low minimum by pushing the atoms around this vacancy. Also relaxed: O7, 0.11 eV higher (its largest move is O's 0.38 Å); O4, 0.17 eV higher (its largest move is O's 0.33 Å); O1, 0.53 eV higher (its largest move is O's 0.40 Å and its shortest new contact is P–P at 2.34 Å); O10, 0.62 eV higher. Further sites were relaxed only with that potential, which puts O9, O8, O5 and 3 more higher, though it can misrank them.", "The remaining notes are on the crystal's structure and ground state.", "The magnetic order is undecided, since the lowest states are too close to rank with confidence.", "Without a U, the gap in r²SCAN of a compound with moments on an open d shell can be several times too narrow."]}, "run_times": {"this_property": ["The learned potential PET-OMat, relaxations of a supercell with a vacancy (119 atoms, 11 defect positions): 8.5 min on 16 vCPUs (Intel Xeon).", "r²SCAN relaxation in a fixed cell, 10 runs (4 k-points, spin-polarised): from 71 s (119 atoms, 8 steps) to 2.5 min (119 atoms, 13 steps) on 16 vCPUs (AMD EPYC), summing to 17 min.", "r²SCAN single point, 10 runs (spin-polarised): from 16 s (60 atoms, 8 k-points) to 2.9 min (119 atoms, 16 k-points) on 16 vCPUs (AMD EPYC), summing to 12 min.", "Together these used 10 vCPU-hours.", "Its runs, timed or not, include those on the perfect crystal, but not any shared ones behind its element's energy."]}}